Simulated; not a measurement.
{"formula": "K4InBr4Cl", "space_group": "I4/m", "property": "Bader charges", "method": {"name": "r²SCAN+rVV10, with Bader's analysis of the density", "program": "our DFT code", "known_error": "In our tests on over 100 crystals, our DFT code's and VASP's mean charges of an element differed by 0.01 e in the median, and by about 0.3 e at most, in perchlorates, where our DFT code's match a calculation with all the electrons."}, "notes": ["A Bader charge is not an oxidation state: in a salt it's usually smaller, and in an alloy it also counts how the atoms share the space.", "Our own script averages the atoms' charges, and gives any maximum of the density on a bond between two like atoms of a non-metal or metalloid to those atoms.", "The remaining notes are on the crystal's structure and ground state.", "The gap of a halide in r²SCAN+rVV10 is typically 25 to 35% too narrow, by our tests."], "values": {"mean_charges_e": {"K": 0.84, "In": 0.72, "Br": -0.81, "Cl": -0.83}, "mean_basin_volumes_Å3": {"K": 21.8, "In": 32.3, "Br": 45.9, "Cl": 38.6}}, "structure": {"cell": {"a": 10.257, "c": 6.495}, "sites": [["K", "8h", 0.2092, 0.4012, 0], ["In", "2a", 0, 0, 0], ["Br", "8h", 0.0976, 0.6972, 0], ["Cl", "2b", 0, 0, 0.5]], "relaxed_in": "r²SCAN+rVV10", "starting_structure": "a calculated one, made by putting other elements into a structure from the Materials Project or the Crystallography Open Database and relaxing it with the learned potential PET-OMat"}, "ground_state": {"method": "r²SCAN+rVV10", "program": "our DFT code", "energy_above_hull_meV_per_atom": 24, "magnetic_order": "none"}, "run_times": {"this_property": ["Our DFT code, r²SCAN+rVV10 single point with Bader charges (10 atoms, 108 k-points): 30 s on 4 vCPUs (Intel Xeon)."]}}